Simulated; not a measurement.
{"series": "The step along [1-11] on NiAl(110)", "what_changes": "the terraces' width", "about": "These values are gathered from the members' own records, and the series may have further members that aren't given here. A pair of members is compared in the methods that have both. The methods disagree on it if two put it in opposite orders, each by more than any stated margin, and it's otherwise too close to tell if one is within that margin. Signs are counted likewise. A percentage is null where the mean size is within the margin. Agreement between methods doesn't show that they're right.", "quantities": [{"quantity": "the step's energy, in meV/Å", "methods_and_checks": ["Single points in VASP on PBEsol's structures, each stretched to the method's own bulk lattice, at 0 K and with no reconstruction. The slabs are about 18 Å thick, with 0.3 eV of smearing. The method missed our check against 13 measured step energies: r²SCAN+rVV10 was within 20% on Cu, Ag, Pt and Pb, but far off on TiN(111) and Nb(110). Its dipoles were 28% and 76% under two measured ones."], "members": [{"member": "5.8 Å, on (3 2 -1)", "r²SCAN+rVV10": 157.6, "PBEsol": 146.9, "RPBE": 122.3, "LDA": 151.3}, {"member": "8.2 Å, on (4 3 -1)", "r²SCAN+rVV10": 150.9, "PBEsol": 140.3, "RPBE": 116.7, "LDA": 144.3}, {"member": "10.5 Å, on (5 4 -1)", "r²SCAN+rVV10": 152.5, "PBEsol": 141.2, "RPBE": 116.6, "LDA": 145.2}, {"member": "12.9 Å, on (6 5 -1)", "r²SCAN+rVV10": 150.9, "PBEsol": 138.8, "RPBE": 114.9, "LDA": 142.6}], "agreement": {"margin": 3.0, "all methods": {"on_each_member's_sign": {"agree": 4, "disagree": 0}, "on_each_pair's_order": {"agree": 3, "disagree": 0, "too_close_to_tell": 3}}, "PBEsol against r²SCAN+rVV10": {"on_each_member's_sign": {"agree": 4, "disagree": 0}, "on_each_pair's_order": {"agree": 3, "disagree": 0, "too_close_to_tell": 3}, "mean_difference": -11.2, "mean_absolute_difference_as_percent_of_the_mean_size": 7.3, "mean_absolute_difference_in_changes_between_members_as_percent_of_their_mean_size": 23.5}, "RPBE against r²SCAN+rVV10": {"on_each_member's_sign": {"agree": 4, "disagree": 0}, "on_each_pair's_order": {"agree": 3, "disagree": 0, "too_close_to_tell": 3}, "mean_difference": -35.4, "mean_absolute_difference_as_percent_of_the_mean_size": 23.1, "mean_absolute_difference_in_changes_between_members_as_percent_of_their_mean_size": 27.6}, "LDA against r²SCAN+rVV10": {"on_each_member's_sign": {"agree": 4, "disagree": 0}, "on_each_pair's_order": {"agree": 3, "disagree": 0, "too_close_to_tell": 3}, "mean_difference": -7.12, "mean_absolute_difference_as_percent_of_the_mean_size": 4.7, "mean_absolute_difference_in_changes_between_members_as_percent_of_their_mean_size": 30.9}}}, {"quantity": "the step's dipole, in debye for each period", "methods_and_checks": ["Single points in VASP on PBEsol's structures, each stretched to the method's own bulk lattice, at 0 K and with no reconstruction. The slabs are about 18 Å thick, with 0.3 eV of smearing. The method missed our check against 13 measured step energies: r²SCAN+rVV10 was within 20% on Cu, Ag, Pt and Pb, but far off on TiN(111) and Nb(110). Its dipoles were 28% and 76% under two measured ones."], "members": [{"member": "5.8 Å, on (3 2 -1)", "r²SCAN+rVV10": 0.186, "PBEsol": 0.174, "RPBE": 0.159, "LDA": 0.167}, {"member": "8.2 Å, on (4 3 -1)", "r²SCAN+rVV10": 0.187, "PBEsol": 0.174, "RPBE": 0.158, "LDA": 0.167}, {"member": "10.5 Å, on (5 4 -1)", "PBEsol": 0.186, "RPBE": 0.17, "LDA": 0.18}, {"member": "12.9 Å, on (6 5 -1)", "PBEsol": 0.195, "RPBE": 0.179, "LDA": 0.188}], "agreement": {"margin": 0.02, "all methods": {"on_each_member's_sign": {"agree": 4, "disagree": 0}, "on_each_pair's_order": {"agree": 1, "disagree": 0, "too_close_to_tell": 5}}, "RPBE against PBEsol": {"on_each_member's_sign": {"agree": 4, "disagree": 0}, "on_each_pair's_order": {"agree": 1, "disagree": 0, "too_close_to_tell": 5}, "mean_difference": -0.0157, "mean_absolute_difference_as_percent_of_the_mean_size": 8.6, "mean_absolute_difference_in_changes_between_members_as_percent_of_their_mean_size": null}, "LDA against PBEsol": {"on_each_member's_sign": {"agree": 4, "disagree": 0}, "on_each_pair's_order": {"agree": 2, "disagree": 0, "too_close_to_tell": 4}, "mean_difference": -0.00675, "mean_absolute_difference_as_percent_of_the_mean_size": 3.7, "mean_absolute_difference_in_changes_between_members_as_percent_of_their_mean_size": null}, "r²SCAN+rVV10 against PBEsol": {"on_each_member's_sign": {"agree": 2, "disagree": 0}, "on_each_pair's_order": {"agree": 0, "disagree": 0, "too_close_to_tell": 1}, "mean_difference": 0.0125, "mean_absolute_difference_as_percent_of_the_mean_size": 7.2, "mean_absolute_difference_in_changes_between_members_as_percent_of_their_mean_size": null}}}]}